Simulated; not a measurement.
{"formula": "KCuS", "space_group": "Pnma", "property": "lattice thermal conductivity", "of": {"temperature_K": 600}, "method": {"name": "the phonons' Boltzmann equation with three-phonon, four-phonon and isotope scattering, and wave-like tunnelling between branches, on forces from r²SCAN+rVV10", "program": "The DFT code, phono3py 4.13 and FourPhonon 1.3, with our own scripts for the force constants", "known_error": "In our tests near 300 K, some in PBEsol, crystals that were too anharmonic for this method or had imaginary modes came out at 0.3 to 4 times the measured value."}, "notes": ["The crystal is taken as perfectly ordered, and any mixing of its elements on one kind of site, as in a solid solution, would usually lower the conductivity, and greatly if their masses differ widely.", "Wavevectors q are in the reciprocal axes of the conventional cell.", "The remaining notes are on the crystal's structure and ground state.", "A real form can lie above another if it is made at high pressure or temperature. DFT can also misrank two forms, as r²SCAN puts rutile above anatase, and hcp Co above bcc.", "r²SCAN+rVV10 puts Cu's and Ag's filled d levels too high, so such a compound's gap is typically 0.6 to 1.1 eV too narrow, and can close."], "caution": "Some of these results are doubtful; see the notes after them.", "values": {"conductivity_W_per_m_K": null}, "structure": {"cell": {"a": 10.629, "b": 5.224, "c": 6.179}, "sites": [["K", "4c", 0.1556, 0.25, 0.4791], ["Cu", "4a", 0, 0, 0], ["S", "4c", 0.4114, 0.25, 0.7278]], "relaxed_in": "r²SCAN+rVV10", "starting_structure": "a calculated one from the Materials Project"}, "ground_state": {"method": "r²SCAN+rVV10", "program": "dft", "energy_above_hull_meV_per_atom": 24, "magnetic_order": "none"}, "notes_on_the_results": {"notes": ["The conductivity isn't settled, since in displacements as large as thermal motion's at 600 K the cubic forces are 35.9% of the harmonic ones, and we trust force constants of the lattice at rest only up to 30%. The fitted force constants give no imaginary phonon.", "Its phonons' widths are on average 10.3% of their frequencies, where we trust this perturbation theory only up to 8%. Without four-phonon scattering, whose calculated rates are unsure once they are so high, the mean width would be 5.8%. The solution itself came to 0.84 W/(m K), as a mean over directions. That and the figures below may be far off, and count as no values. In our tests, crystals that were too anharmonic mostly came out at 0.4 to 0.9 times their measured conductivities, but CuI at 4 times. The force constants were fitted to the forces in 118 randomly displaced supercells, with Born charges found by perturbation theory with r²SCAN.", "By direction, the solution came to 0.57 W/(m K) along a, 1.31 along b and 0.63 along c.", "The heat capacity is 1.42 MJ/(m³ K). In displacements as large as classical thermal motion's, the cubic forces are 36% of the harmonic ones. The strongest bonds set that figure, which says little of a loosely held atom. Over all the modes, most of which carry little heat, the phonons' widths are on average 10.3% of their frequencies, and would be 5.8% without four-phonon scattering. Four-phonon collisions make 34% of the scattering of those that carry the heat.", "Half of the heat is carried by phonons below 34 cm⁻¹, and nine tenths below 81, in a spectrum that reaches 432 and whose widest gap runs from 216 to 285. Half is carried by free paths of over 5.4 nm, in modes that hold 2.5% of the heat capacity. Half is carried by phonons that are faster than 1.7 km/s, and half by those that live longer than 3.1 ps. These medians follow whichever modes still carry the heat, so more scattering can raise them. Those figures are of the mean over directions. In the worst one, half of the heat is carried by modes that hold 0.81% of the heat capacity, and the carriers' velocities have a median component that way of 1.1 km/s, and their lifetimes a median of 3.8 ps. In the best, those are 2.2%, 1.7 km/s and 2.2 ps.", "By frequency, in steps of 20 cm⁻¹ from zero, the shares of the heat are 25, 35, 20, 11, 2, 2 and 2%, with 4% above 140. By branch, counted from the lowest at each wavevector, the first 6 carry 20, 21, 15, 12, 11 and 6%, and the other 30 together 16%.", "These are the 8 modes with the largest shares of the heat on this mesh of 715 wavevectors, each with its number of equivalent wavevectors, its frequency, speed and lifetime, and their joint share: branch 3 at q = (0, 1/13, 1/11), ×4, 25 cm⁻¹, 3.5 km/s, 9.2 ps, 1.8%; branch 2 at q = (0, 1/13, 0), ×2, 9 cm⁻¹, 1.9 km/s, 50 ps, 1.7%; branch 3 at q = (0, 0, 1/11), ×2, 14 cm⁻¹, 2.8 km/s, 23 ps, 1.6%; branch 3 at q = (1/5, 1/13, 0), ×4, 25 cm⁻¹, 3.2 km/s, 8.2 ps, 1.5%; branch 2 at q = (1/5, 0, 1/11), ×4, 11 cm⁻¹, 1.5 km/s, 36 ps, 1.5%; branch 1 at q = (1/5, 1/13, 1/11), ×8, 10 cm⁻¹, 1.9 km/s, 12 ps, 1.4%; branch 4 at q = (1/5, 0, 1/11), ×4, 26 cm⁻¹, 3.0 km/s, 6.5 ps, 1.1%; branch 3 at q = (0, 1/13, 0), ×2, 19 cm⁻¹, 3.8 km/s, 8.6 ps, 1.1%. The modes nearest Γ also stand for the longer waves that the mesh misses, so their shares, and those of the lowest frequencies, depend on the mesh. The four-phonon rates are sampled at random, so the lifetime and share of a mode that is scattered mostly that way can be far off.", "It would be 45% higher without four-phonon scattering, the same with one isotope of each element, and 1% lower by relaxation times, which treat every collision as resisting the flow. Tunnelling between modes gives 26% of it, or 0.21 W/(m K), which is left out of the shares of the heat above. Our own correction for the longest sound waves, which phono3py's mesh samples poorly, gives 6% of the conductivity. In grains of 100 nm, whose walls scatter every phonon, it is 0.77 W/(m K), or 92% as much. That includes 0.21 W/(m K) of tunnelling, which was calculated again with the walls' scattering added to the modes' widths. Of the heat in those grains, tunnelling aside, half is carried below 37 cm⁻¹ and nine tenths below 97, and the lowest three branches carry 52%. With tunnelling, the conductivity within such a grain is 0.52 W/(m K) along a, 1.21 along b and 0.56 along c. Tunnelling isn't calculated again for the mean values without four-phonon scattering and with one isotope of each element, but is held at 0.21 W/(m K).", "By the fitted force constants, the lowest optical mode at Γ is 23 cm⁻¹, moving the atoms mostly along b, with 53% of its kinetic energy on Cu, 24% on S and 23% on K; and the lowest mode of the waves that double the cell, at q = (1/2, 0, 0), is 16 cm⁻¹, moving the atoms mostly along b, with 50% of its kinetic energy on Cu, 26% on K and 24% on S. Under 40 cm⁻¹ the fit can be off by tens of cm⁻¹, and can hide a weak instability. A mode can be low because its atoms are heavy, so these shares needn't show which atom is held most loosely.", "At 600 K its phonons are strongly damped. Heat then also shifts their frequencies, which is left out, and can change the value by a third or more.", "A separate calculation of its harmonic spectrum, by frozen waves, found no imaginary mode at its own wavevectors.", "The remaining notes are on the crystal's structure and ground state.", "Another structure of this formula, one from Alexandria in space group Cmcm, lies 12 meV per atom below the crystal."]}, "run_times": {"this_property": ["Drawing of randomly displaced supercells: 1 s on 4 vCPUs (AMD EPYC).", "r²SCAN+rVV10 single point, 122 runs: from 8 s (36 atoms, 2×2×2 k-mesh) to 30 s (60 atoms, 12 k-points) on 16 vCPUs (AMD EPYC), summing to 30 min.", "r²SCAN DFPT permittivity and Born charges with their ground state (12 atoms, 48 k-points, further k-points of its own for the field's response): 45 s on 16 vCPUs (AMD EPYC).", "phono3py and FourPhonon, phonon Boltzmann transport with three-phonon scattering and randomly sampled four-phonon processes, after a fit of force constants to given forces (12 atoms, 715 three-phonon q-points): 4.0 min on 16 vCPUs (AMD EPYC).", "Together these used 9.3 vCPU-hours."]}}